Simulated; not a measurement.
{"step": "BHOC(CH3)(CHC(CH3)(O))* → BOC(CH3)(CHC(CH3)(O))* + H*", "face": "Rh(111)", "about": "Part of a network of reactions for the thermal atomic layer deposition of Rh on itself. The slab was cut from the crystal at rev-vdW-DF2's lattice (a = 3.811 Å), and is 6.6 Å thick, with its lowest 50% of atoms held. In rev-vdW-DF2's tests of this slab with Cl, CO and an adatom, a finer k-mesh than the energies' moved an energy of adsorption by up to 0.01 eV (0.6%), a wider cell (where the site was the same) by 0.04 eV (2.1%), and more held layers by 0.06 eV (3.0%), where the percentages are of those energies' mean size. The clean slab has no moment in rev-vdW-DF2, but r²SCAN+rVV10 has a magnetic state that is 3 meV an atom lower, which isn't used.", "method": "Plane-wave PAW DFT in our DFT code. rev-vdW-DF2 made the structures and vibrations, from starts that learned potentials proposed, and r²SCAN+rVV10, optB88-vdW and RPBE are single points on those structures. optB88-vdW is close kin to rev-vdW-DF2, so their agreement shows little, and RPBE has no dispersion, so it binds large fragments too weakly. A star marks what is adsorbed. Each fragment is alone in its cell on a clean face, where a film that grows is crowded and rough. Energies are electronic, with no zero-point energy unless they say so. The slab is Rh64, with its lowest 32 atoms held, in a cell of 1.01 nm² by 25 Å, with a dipole correction. Its k-mesh is 2×2 shifted for structures and 3×3 shifted for energies, which are extrapolated from a Gaussian smearing of 0.2 eV. Each energy had a search for lower electronic states. rev-vdW-DF2's also tested for a magnet, and the other methods have spin only where it found one. Wavenumbers are with the slab held still, so by the reduced mass the stretch of a bond to one of its atoms is too low, by up to about half where that atom is much the lighter. Reactants and products are each at their lowest found, and apart, from runs that aren't among those timed here. Atoms count as bonded within 1.22 times the sum of their covalent radii plus 0.1 Å, and hollows of different stacking aren't told apart.", "search": "The learned potential PET-MAD began 18 scans and 40 guesses with the bonds half made, and refined the lowest, which it also tried at 24 other places. Another learned potential climbed from 32 copies of the lowest tops. DFT tried 3 of the lowest paths, and a lower one may exist. Moves between sites and conformers are taken to be faster than the step. One calculator jumped between all these structures, which is the likely cause of any warning on its trajectory's energy.", "known_errors": ["Against 15 barriers of small molecules on Ru, Rh, Ir and NiAl, derived from measurements (three are those of functionals that match molecular beams, one of them RPBE), the mean absolute error was 0.41 eV (46% of the mean size) in rev-vdW-DF2, 0.50 (55%) in r²SCAN+rVV10, 0.35 (39%) in optB88-vdW and 0.16 (18%) in RPBE. On average rev-vdW-DF2 put the 7 from the gas 0.56 eV (77%) too low, the 5 splittings on the surface 0.29 eV (31%) too low and the 3 recombinations 0.28 eV (22%) too high. In rev-vdW-DF2, 29 differences between them of over 0.2 eV (0.87 on average) were 58% off, and 86% had the right sign. So rev-vdW-DF2 missed our pass mark (0.2 eV and 25%, with differences under 50% off and 85% right in sign). RPBE met it. Trends between faces are barely tested. No measured case had a halogen, a precursor or a large ligand, or was on Mo or a silicide.", "A random 162 steps were searched again on PET-MAD alone, about three times as hard and from another seed. In rev-vdW-DF2 its top was over 0.1 eV lower (about 14% of a typical barrier) in 24, and that much higher in 11. Only 10 of the lower ones were converged saddles that lead to the products, and those were at most 0.5 eV lower.", "As a test of the program alone, VASP made r²SCAN+rVV10 single points on the same structures for 1099 steps of smaller fragments without spin. Its barriers differed from our DFT code's by a mean 0.004 eV (0.6% of their mean size), and by at most 0.03."], "outcome": "The top is a saddle that was converged on DFT's forces, with a negative curvature along its mode. DFT relaxations from its two sides gave the structures before and after it. Those could stop at 0.05 eV/Å, so either may be a shelf and no true minimum.", "top_above_the_reactants_eV": {"rev-vdW-DF2": 0.02, "r²SCAN+rVV10": 0.01, "optB88-vdW": 0.01, "RPBE": 0.01, "range": "0.01 eV, of values near zero (0.01 eV without RPBE)"}, "reaction_energy_eV": {"rev-vdW-DF2": -0.24, "r²SCAN+rVV10": -0.29, "optB88-vdW": -0.2, "RPBE": -0.19, "range": "0.10 eV, 43% of their mean size (0.09 eV without RPBE)", "signs": "agree"}, "rates": {"about": "By transition-state theory, at kT/h over the highest in free energy of the top and the two sides, with no tunnelling, diffusion or count of equivalent paths. Where two fragments meet, a constant is per site, and is to be multiplied by both coverages. The adsorbate's atoms vibrate harmonically on a rigid slab, with imaginary modes and those under 50 cm⁻¹ raised to that, which understates the entropy of what is loosely bound.", "°C": [200, 300, 400], "forward": "In every method its free energy only falls, so it's at the theory's ceiling of kT/h, about 1e13 per s.", "backward": {"rev-vdW-DF2_zero_point_change_to_the_top_eV": -0.01, "rev-vdW-DF2_prefactor_over_the_top_at_300_°C_per_s": "9.8e+12", "log10_rate_constant_per_s": {"rev-vdW-DF2": [9.9, 10.6, 11.0], "r²SCAN+rVV10": [9.4, 10.1, 10.6], "optB88-vdW": [10.4, 11.0, 11.3], "RPBE": [10.5, 11.0, 11.4], "range": [1.1, 0.9, 0.8], "range_without_RPBE": [1.0, 0.9, 0.7]}}}, "in_rev-vdW-DF2": {"apart": {"BHOC(CH3)(CHC(CH3)(O))*": "B to 3 Rh; H to 1 Rh; C to 1 Rh (×3); O to 2 Rh", "BOC(CH3)(CHC(CH3)(O))*": "B to 3 Rh; C to 1 Rh (×3); O to 2 Rh", "H*": "H to 3 Rh"}, "along_the_path": {"before": {"eV_against_the_top_on_the_structures_mesh": -0.03, "parting_B1–H2_Å": 1.46, "bonded": "B to 3 Rh; H to 1 Rh; C to 1 Rh (×3); O to 2 Rh"}, "top": {"eV_against_the_top_on_the_structures_mesh": 0.0, "parting_B1–H2_Å": 1.84, "bonded": "B to 3 Rh; H to 1 Rh; C to 1 Rh (×3); O to 2 Rh"}, "after": {"eV_against_the_top_on_the_structures_mesh": -0.01, "parting_B1–H2_Å": 2.39, "bonded": "B to 3 Rh; H to 1 Rh; C to 1 Rh (×3); O to 2 Rh"}}, "at_the_top": {"bonds_to_the_slab_Å": {"B1–Rh(s)": [2.07, 2.08, 2.11], "H2–Rh(s)": [1.6], "C4–Rh(s)": [2.19], "C9–Rh(s)": [2.24], "C11–Rh(s)": [2.11], "O16–Rh(s)": [2.17, 2.2]}, "own_bonds_Å": {"B1–O3": 1.38, "O3–C4": 1.43, "C4–C5": 1.5, "C4–C9": 1.44, "C9–C11": 1.48, "C11–C12": 1.51, "C11–O16": 1.37}, "bader_charge_e": -0.18, "bader_charges_e": {"B1": 1.06, "O3": -1.28, "C4": 0.4, "C5": 0.04, "C9": -0.08, "C11": 0.49, "C12": 0.03, "O16": -0.95}, "work_function_eV": {"clean": 5.43, "with_it": 4.66}, "d_band_centre_of_the_bonded_atoms_when_clean_eV": -1.77, "largest_move_of_a_slab_atom_Å": 0.31, "wavenumbers_cm-1": "283i 92 130 139 171 191 226 231 238 287 304 319 324 356 369 428 442 477 507 553 624 758 804 864 923 984 990 998 1054 1130 1170 1191 1245 1340 1350 1386 1402 1408 1415 1428 1936 2902 2918 2961 2977 3016 3029 3042", "structure_Å": "B1 0.00 0.00 1.38; H2 1.58 -0.84 1.82; O3 -0.63 0.37 2.55; C4 -1.85 1.08 2.37; C5 -2.94 0.45 3.19; H6 -3.88 1.00 3.10; H7 -3.10 -0.59 2.86; H8 -2.62 0.42 4.25; C9 -1.82 2.51 2.20; H10 -2.69 3.04 2.61; C11 -0.65 3.40 2.03; C12 -0.56 4.59 2.95; H13 -0.26 4.24 3.96; H14 0.20 5.30 2.59; H15 -1.53 5.11 3.03; O16 0.56 2.82 1.74; Rh(s) 0.23 1.57 -0.01; Rh(s) 1.51 -0.83 0.22; Rh(s) -1.25 -0.88 -0.02; Rh(s) -2.47 1.50 0.31; Rh(s) -1.20 3.88 0.04; Rh(s) 1.54 3.85 0.07"}}, "run_times": ["a search for a fragment's poses with the learned potential PET-MAD (80 atoms): 751 s on 16 vCPUs (AMD EPYC).", "a search for a step's saddles with the learned potential PET-MAD (80 atoms): 785 s on 16 vCPUs (AMD EPYC).", "rev-vdW-DF2 search for a saddle and its ends in our DFT code, with the learned potential PET-MAD choosing the steps, 2 runs (80 atoms): 387 to 495 s each on 16 vCPUs (AMD EPYC).", "rev-vdW-DF2 relaxation of a slab in our DFT code (64 atoms): 27 s on 16 vCPUs (AMD EPYC).", "rev-vdW-DF2 single point on a slab in our DFT code, with a search for lower electronic states, 3 runs (64 to 80 atoms): 18 to 393 s each on 16 vCPUs (AMD EPYC).", "r²SCAN+rVV10 single point on a slab in our DFT code, with a search for lower electronic states, 2 runs (64 to 80 atoms): 101 to 248 s each on 16 vCPUs (AMD EPYC).", "optB88-vdW single point on a slab in our DFT code, with a search for lower electronic states, 2 runs (64 to 80 atoms): 40 to 91 s each on 16 vCPUs (AMD EPYC).", "RPBE single point on a slab in our DFT code, with a search for lower electronic states, 2 runs (64 to 80 atoms): 29 to 66 s each on 16 vCPUs (AMD EPYC).", "searches for saddles and their ends with a learned potential, and not DFT (80 atoms): 30 s on one shared H100.", "rev-vdW-DF2 force constants of an adsorbate by finite differences in our DFT code, 3 runs (80 atoms): 462 to 691 s each on 16 vCPUs (AMD EPYC)."]}